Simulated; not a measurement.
{"formula": "Y2Ag3SnS6", "space_group": "C2/m", "property": "plasma frequency and Fermi velocity", "method": {"name": "r²SCAN", "program": "The DFT code and BoltzTraP2 26.3.1", "known_error": "In our tests on 28 metals, its plasma frequencies missed the measured ones by 13% in the median and were mostly too high, most of all in the magnets Fe and FeSn, at 1.7 and 2.6 times the measured."}, "notes": ["BoltzTraP2 interpolated the bands from 262 irreducible k-points. The sums over the Fermi surface are at 300 K, without spin–orbit coupling. The plasma frequency is Drude's, unscreened. All electrons are taken to have one mean free path λ, which isn't calculated. Correlations that make electrons heavier are left out."], "values": {"plasma_frequency_eV": 1.92, "rms_fermi_velocity_1e5_m_per_s": 4.16, "resistivity_times_mean_free_path_1e-16_ohm_m2": 58.1, "lowest_plasma_frequency_eV": 1.22, "highest_plasma_frequency_eV": 2.24, "resistivity_times_mean_free_path_along_best_axis_1e-16_ohm_m2": 46.1, "resistivity_times_mean_free_path_along_worst_axis_1e-16_ohm_m2": 120}, "structure": {"cell": {"a": 17.397, "b": 3.932, "c": 7.583, "beta": 100.49}, "sites": [["Ag", "2a", 0, 0, 0], ["Ag", "4i", 0.3237, 0, 0.6627], ["Y", "4i", 0.3349, 0, 0.1642], ["Sn", "2c", 0, 0, 0.5], ["S", "4i", 0.1596, 0, 0.5813], ["S", "4i", 0.1736, 0, 0.0879], ["S", "4i", 0.4973, 0, 0.2442]], "relaxed_in": "r²SCAN", "starting_structure": "a calculated one from the Alexandria database"}, "ground_state": {"method": "r²SCAN", "program": "dft", "energy_above_hull_meV_per_atom": 53, "magnetic_order": "none"}, "notes_on_the_results": {"notes": ["The plasma frequency is 2.24 eV along b, 2.14 along c and 1.22 normal to the bc plane, with a root mean square of 1.92. On their own k-mesh, these sums have 0.17 states per eV and atom at the Fermi level.", "The resistivity times λ is 46.1 × 10⁻¹⁶ Ω m² along c, 46.2 along b and 120 normal to the bc plane, with a harmonic mean of 58.1.", "The remaining notes are on the crystal's structure and ground state.", "The ground state's Fermi level lies about 0.9 eV below a gap of about 0.9 eV, with 1 hole between them for every 12 atoms."]}, "run_times": {"this_property": ["r²SCAN single point with band energies, 3 runs (12 atoms, 200 k-points): from 12 s (bands at 82 k-points) to 17 s (bands at 320 k-points) on 16 vCPUs (AMD EPYC), summing to 44 s.", "BoltzTraP2, band interpolation and Boltzmann transport, 2 runs (12 atoms, 1 band): 2 s (82 irreducible k-points) and 2 s (262 irreducible k-points) on 4 vCPUs (AMD EPYC).", "Together these used 12 vCPU-minutes."]}}